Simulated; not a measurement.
{"formula": "BSb", "space_group": "F-43m", "property": "relaxed structure and ground state", "method": {"name": "HSEsol", "program": "dft", "in_general": "The crystal is relaxed with density functional theory in a plane-wave PAW code, using HSEsol, a hybrid of PBEsol with a quarter of exact exchange at short range, with spin. DFT starts from a learned potential's guess (PET-MAD or PET-OMat) where that lies near the starting structure, and from the starting structure too where the guess goes far. A few collinear magnetic orders are tried wherever a moment survives, and the relaxation keeps the starting symmetry unless such an order lowers it. All this is at 0 K, for perfectly ordered crystals, without zero-point energy, spin–orbit coupling, a Hubbard U or long-range dispersion forces. Here r²SCAN relaxes each crystal first and searches its magnetic orders. HSEsol then relaxes it again on a coarser k-mesh, and its energy is corrected to the usual mesh by the change that r²SCAN shows between the two. In HSE06, where we tested it, that leaves an error of about 2 meV per atom in an insulator, and up to 20 in a metal. Where both functionals give a crystal no moments and a gap of over 0.15 eV, and r²SCAN shows that the coarser mesh displaces its structure, that is corrected in the same way.", "caveats": ["HSEsol keeps HSE06's screening length, which HSE06's authors chose partly by its agreement with 13 solids' measured band gaps, and this crystal may have been among them."]}, "values": {"volume_Å3_per_atom": 17.54, "density_g_per_cm3": 6.28, "formation_energy_eV_per_atom": 0.295, "band_gap_eV": 1.17, "least_direct_gap_eV": 3.68, "magnetic_order": "none"}, "structure": {"cell": {"a": 5.196}, "sites": [["B", "4a", 0, 0, 0], ["Sb", "4c", 0.25, 0.25, 0.25]], "relaxed_in": "HSEsol", "starting_structure": "a calculated one from the Materials Project", "before_relaxation": {"space_group": "F-43m", "cell": {"a": 5.282}, "sites": [["B", "4a", 0, 0, 0], ["Sb", "4c", 0.25, 0.25, 0.25]]}}, "notes_on_the_results": {"notes": ["Relaxed BSb: space group F-43m, 2 atoms in the primitive cell, 17.54 Å³ per atom, 6.28 g/cm³", "Neighbours: B has 4 Sb at 2.25 Å. Sb has 4 B at 2.25 Å [SbB₄ tetrahedron]. The shortest Sb–Sb distance is 3.67 Å.", "Formation energy: 0.295 eV per atom, from α-rhombohedral B (space group R-3m) and rhombohedral Sb (space group R-3m).", "Magnetism: no moments.", "r²SCAN had relaxed the crystal to 18.07 Å³ per atom.", "Band gap (HSEsol): 1.17 eV, indirect, from Γ to X. The least direct gap is 3.68 eV, at Γ. On this structure r²SCAN's gap is 0.83 eV, and its least direct gap is 3.10 eV."]}, "run_times": {"this_calculation": ["The learned potential PET-MAD, first guess at the structure, which DFT may not use (2 atoms): 13 s on 4 vCPUs (AMD EPYC).", "r²SCAN single point, 4 runs (2 atoms): from 7 s (6×6×6 k-mesh, spin-polarised) to 12 s (1,024 k-points) on 4 vCPUs (Intel Xeon), summing to 41 s.", "r²SCAN relaxation (2 atoms, 8×8×8 k-mesh, 4 steps): 6 s on 4 vCPUs (Intel Xeon).", "HSEsol relaxation (2 atoms, 6×6×6 k-mesh, 4 steps): 69 s on 16 vCPUs (Intel Xeon).", "r²SCAN single point with band energies, 2 runs (2 atoms, 9×9×9 k-mesh): 11 s (bands at 12 k-points) and 14 s (bands at 132 k-points) on 4 vCPUs (Intel Xeon).", "HSEsol single point with band energies, 2 runs (2 atoms, 432 k-points, bands at 1 k-point): 15 to 21 s each on 16 vCPUs (Intel Xeon).", "Together these used 34 vCPU-minutes."]}}